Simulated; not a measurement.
{"formula": "RbK2CrF8", "space_group": "P2/m", "property": "magnetic ordering temperature, exchange couplings and magnons", "method": {"name": "r²SCAN+U (U = 1 eV on Cr) fit to collinear orders' energies, with a classical Monte Carlo", "program": "The DFT code and UppASD 6.0.2", "known_error": "On oxides and fluorides with a U it was mostly too low, and came within a quarter of the measured ordering temperature for 7 of 9 in our first test but only 1 of 11 in a second, where it gave 0.1 to 2 times the measured one, and it was far too high for a ferromagnetic iodide."}, "notes": ["The couplings are from the energies of collinear orders, with the relaxed crystal held. 14 runs were made, in cells of up to 24 atoms. The k-meshes have 24 to 36 points.", "The Curie–Weiss temperature is much rougher than an ordering temperature, and can have the wrong sign where couplings compete.", "With the same couplings, quantum spins S would have mean-field and Curie–Weiss temperatures (S + 1)/S times as large as these classical ones.", "With a U the couplings and magnons may still be too strong. Classical spins order too low, which can hide that in the temperature.", "The remaining notes are on the crystal's structure and ground state.", "In our tests on five chlorides and bromides, the gap in r²SCAN with a U was up to 1.5 eV too narrow. We have tested no fluoride, whose gap may be several eV too narrow.", "r²SCAN+U can choose the wrong magnetic order, or give one to a crystal that really has none."], "caution": "Some of these results are doubtful; see the notes after them.", "structure": {"cell": {"a": 4.718, "b": 5.436, "c": 7.862, "beta": 103.73}, "sites": [["Rb", "1a", 0, 0, 0], ["K", "2n", 0.3888, 0.5, 0.6914], ["Cr", "1c", 0, 0, 0.5], ["F", "2m", 0.3069, 0, 0.7005], ["F", "2n", 0.2875, 0.5, 0.9978], ["F", "4o", 0.1702, 0.2374, 0.3964]], "relaxed_in": "r²SCAN+U (U = 1 eV on Cr)", "starting_structure": "a calculated one from the Alexandria database"}, "values": {"neel_temperature_K": null}, "ground_state": {"method": "r²SCAN+U", "program": "dft", "energy_above_hull_meV_per_atom": 24, "magnetic_order": "antiferromagnetic"}, "notes_on_the_results": {"notes": ["The fit is too poor for any of the figures below to be given as a value. Such a misfit comes from couplings of more than two spins, from orbitals that are filled differently in different orders, or from longer couplings than could be fitted.", "They are fitted to E = −Σ J e·e over pairs of unit vectors, so a positive J favours parallel spins. There are 5 couplings, out to 8.2 Å, which take in those of longer bonds. Of the couplings, 4 are too small to tell from none, and taken as none. The fit misses the energies by 220 meV per spin, where those energies span 560 meV per spin. The spins are Cr 2.3 μB, by the orders' net moments.", "The chief couplings in meV, each with the first atom's number of such neighbours: Cr–Cr +53.9 (4 at 7.20 Å).", "All of one atom's couplings add up to: Cr +216 meV.", "In the model this order is stable against every small turn, so no spiral, canting or other order lies lower.", "In a classical Monte Carlo (UppASD) it orders at 364 K, against 834 K in mean field. In one direction its order has next to no stiffness, since its layers or chains are hardly coupled or since couplings cancel, and a lone layer or chain of such spins never quite orders. So the Monte Carlo's figure is only an estimate: the temperature at which the order spreads across the finite sample that was simulated, or across one of its layers. Whether and where the real crystal orders would depend on its anisotropy and on quantum fluctuations, which are left out. The Curie–Weiss temperature is +834 K for these classical spins.", "Magnons, by UppASD's linear spin-wave theory without anisotropy: their band is 383 meV wide, and a softer mode lies below the long waves, so no speed is given for them.", "The remaining notes are on the crystal's structure and ground state.", "The crystal's relaxation began in space group P-1 with 12 atoms in the primitive cell, and ended within 0.03 Å of the higher symmetry of space group P2/m."]}, "run_times": {"this_property": ["r²SCAN+U single point, 14 runs (24 atoms, spin-polarised): from 6 s (30 k-points) to 40 s (36 k-points) on 16 vCPUs, summing to 4.8 min.", "UppASD, classical Heisenberg Monte Carlo temperature scan with the model's ground state and spin waves (2 spins and 4 couplings per cell, supercells of some thousands of spins): 39 s on 16 vCPUs (AMD EPYC).", "Together these used 86 vCPU-minutes."]}}